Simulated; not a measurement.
{"formula": "Ba3ScHf2O9", "space_group": "P-3m1", "property": "magnetic ordering temperature, exchange couplings and magnons", "method": {"name": "r²SCAN linear response, with a classical Monte Carlo", "program": "The DFT code and UppASD 6.0.2"}, "notes": ["These values belong to the calculated collinear order, which may well not be the real one, and another order would have others.", "The spins are turned slightly, with all the electrons free to relax, and the energy is mapped on E = −Σ J e·e over pairs of unit vectors, so a positive J favours parallel spins.", "The Curie–Weiss temperature is much rougher than an ordering temperature, and can have the wrong sign where couplings compete.", "A coupling's neighbours are the number of such pairs that an atom of its first site has, on average.", "An element's sites are numbered as they come in the structure.", "The values leave out spin–orbit coupling.", "The remaining notes are on the crystal's structure and ground state.", "r²SCAN can give a metal moments that are too large, or that the real one lacks, and can choose the wrong order."], "caution": "Some of these results are doubtful; see the notes after them.", "structure": {"cell": {"a": 5.911, "c": 7.249}, "sites": [["Ba", "1a", 0, 0, 0], ["Ba", "2d", "1/3", "2/3", 0.3374], ["Sc", "1b", 0, 0, 0.5], ["Hf", "2d", "1/3", "2/3", 0.8321], ["O", "3e", 0.5, 0, 0], ["O", "6i", 0.1679, 0.8321, 0.6685]], "relaxed_in": "r²SCAN", "starting_structure": "a calculated one from the Alexandria database"}, "values": {"curie_temperature_K": 72, "mean_field_temperature_K": 101, "curie_weiss_temperature_K": 101, "model_keeps_the_order": true, "magnon_bandwidth_meV": 684, "spin_wave_stiffness_meV_Å2": 612, "exchange_stiffness_pJ_per_m": 1.1, "mean_spins_with_what_they_induce_μB": {"O1": 0.06, "O2": 0.13}, "chief_couplings": [{"pair": "O2–O2", "distance_Å": 2.93, "neighbours": 2, "J_meV": 3.84}, {"pair": "O2–O2", "distance_Å": 2.98, "neighbours": 4, "J_meV": 2.84}, {"pair": "O2–O2", "distance_Å": 4.19, "neighbours": 2, "J_meV": 1.79}, {"pair": "O2–O2", "distance_Å": 5.12, "neighbours": 8, "J_meV": -0.9}, {"pair": "O2–O2", "distance_Å": 5.91, "neighbours": 4, "J_meV": 1.51}, {"pair": "O2–O2", "distance_Å": 5.91, "neighbours": 3, "J_meV": 0.14}, {"pair": "O1–O2", "distance_Å": 2.94, "neighbours": 4, "J_meV": 1.71}, {"pair": "O1–O2", "distance_Å": 4.16, "neighbours": 2, "J_meV": 0.8}, {"pair": "O1–O2", "distance_Å": 4.18, "neighbours": 4, "J_meV": 0.87}, {"pair": "O1–O1", "distance_Å": 2.96, "neighbours": 4, "J_meV": 0.64}]}, "ground_state": {"method": "r²SCAN", "program": "dft", "energy_above_hull_meV_per_atom": 32, "magnetic_order": "ferromagnetic", "kind_of_order_is_decided_in_this_method": false}, "notes_on_the_results": {"notes": ["No d or f shell in it has a moment of over 0.25 μB, so the model takes the atoms with the largest moments for its spins. Such moments needn't act as rigid spins, so its temperatures may be far off.", "An oxide or a halide without a gap is often a false metal, whose couplings can be far from the real crystal's.", "In this calculation it is a metal.", "All of one atom's couplings add up to: O1 +13.9, O2 +28.9 meV. The model fades them out between 12 and 24 Å, and each sum is of the faded ones, though the chief couplings are given whole. Couplings that aren't listed change these sums markedly.", "In the model this order is stable against every small turn, so no spiral, canting or other order lies lower.", "Moments this small change their size as they turn, which the model leaves out, so the temperatures may be wrong by a factor of two or more. Couplings that oppose this order cancel 41% of those that favour it. The Monte Carlo's figure is sensitive to errors in that share.", "The magnons are from linear spin-wave theory without anisotropy. The higher magnons would be broadened by the electrons' spin flips. The model holds these small moments at a fixed size, so its magnons may be far off.", "The response is on a k-mesh of 525 points, with a smearing of 0.1 eV.", "A metal's distant couplings converge slowly. In our test on 142 metals of up to 16 atoms, by the force theorem, a k-mesh 1.5 times as fine, with the couplings faded out by 36 Å, changed the mean-field temperature by a median 1%. It changed those stiffnesses and magnon speeds that we would give as values by a median 3%, and one in ten by over 14%, and it reversed the order's stability against small turns in 9 of the metals.", "The remaining notes are on the crystal's structure and ground state.", "The magnetic order is undecided, since the lowest states are too close to rank with confidence.", "The ground state's Fermi level lies about 0.2 eV below a gap of about 4.3 eV, with 1 hole between them for every 15 atoms. The crystal's carriers and moments are those of holes in its anions' p bands. A functional without exact exchange spreads such holes too far, and so can a hybrid on the same symmetric structure. A real crystal would probably trap them, on single anions or in bonds between two, and not be a magnetic metal."]}, "run_times": {"this_property": ["r²SCAN single point (15 atoms, 100 k-points, spin-polarised, light settings): 14 s on 4 vCPUs (AMD EPYC).", "r²SCAN single point with exchange couplings (15 atoms, 525 k-points, spin-polarised): 9.4 min on 16 vCPUs (Intel Xeon).", "UppASD, classical Heisenberg Monte Carlo temperature scan with the model's ground state and spin waves (9 spins and 10,449 couplings per cell, supercells of some thousands of spins): 4.7 min on 4 vCPUs (AMD EPYC).", "Together these used 2.8 vCPU-hours."]}}